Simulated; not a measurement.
{"fragment": "SiH4", "formula": "SiH4", "covered_by": "N(CH3)2*, 5 in the cell, or 4.0 a nm²", "face": "tetragonal WSi₂(112)", "about": "Part of a network of reactions for the thermal atomic layer deposition of WSi2 on itself. The slab was cut from the crystal at rev-vdW-DF2's lattice (a = 3.226, c = 7.858 Å), and is 8.4 Å thick, with its lowest 57% of atoms held and Si outermost. In rev-vdW-DF2 it had the lowest surface energy of 19 endings of 9 low-index faces that aren't polar, each in its smallest cell, at chemical potentials midway between those of the film's equilibria with its two neighbouring solids. In rev-vdW-DF2's tests of this slab with Cl, CO and an adatom, a finer k-mesh than the energies' moved an energy of adsorption by up to 0.005 eV (0.3%), a wider cell (where the site was the same) by 0.04 eV (2.4%), and more held layers by 0.09 eV (5.5%), where the percentages are of those energies' mean size. Its outer atoms shift off their symmetric places, in patterns that lie within 0.02 eV a cell of one another. The film is taken to be this form of the crystal, though it may grow in another, or be amorphous.", "method": "Plane-wave PAW DFT in our DFT code. rev-vdW-DF2 made the structures and vibrations, from starts that learned potentials proposed, and r²SCAN+rVV10, optB88-vdW and RPBE are single points on those structures. optB88-vdW is close kin to rev-vdW-DF2, so their agreement shows little. RPBE has no dispersion, so it binds large fragments too weakly, to the slab and to each other. A star marks what is adsorbed. Energies are electronic, with no zero-point energy unless they say so. PET-MAD ran with D3 dispersion. The slab is W24Si60, with its lowest 48 atoms held, in a cell of 1.24 nm² by 27.5 Å, with a dipole correction. Its k-mesh is 2×2 shifted for structures and 3×3 for energies, which are extrapolated from a Gaussian smearing of 0.2 eV. Each energy had a search for lower electronic states. rev-vdW-DF2's also tested for a magnet, and the other methods have spin only where it found one. In a bond or a structure the slab's atoms are marked (s) and the layer's (l), and z is from the slab's highest atom under the layer alone. Atoms count as bonded within 1.22 times the sum of their covalent radii plus 0.1 Å, and hollows of different stacking aren't told apart. Wavenumbers are with the slab held still, so by the reduced mass the stretch of a bond to one of its atoms is too low, by up to about half where that atom is much the lighter. The layer is held still too, so the stretch of a heavy atom's bond to one of its light atoms can be several times too low. The layer's copies are spectators, and whatever the equation names is added to them. Every structure has that same count, which stay whole on the slab but are arranged anew, and its energy is taken against the layer alone, as its own search arranged it, which needn't be the lowest way. What is added can squeeze the spectators into the rest of a small cell, which can cost more than on a wide face at this coverage. Only a metal atom that is added, bare or in a complex, may bond to spectators, and not if one of its ligands is their like. Any other bond to one counts as another species, and so as another step. Whether such a layer would form, or last at a process's temperature, isn't tested here.", "the_layer_alone_in_rev-vdW-DF2": {"copies_by_their_bonds": {"N to 1 Si": 5}}, "known_errors": ["Against 9 binding energies of H, O and small molecules on Ru, Rh and Ir, derived from measurements, the mean absolute error was 0.33 eV (29% of the mean size) in rev-vdW-DF2, 0.49 (43%) in r²SCAN+rVV10, 0.33 (29%) in optB88-vdW and 0.29 (25%) in RPBE. In rev-vdW-DF2, all of them were too strong. RPBE's error is mostly that of NH₃ and two alkanes, which it binds too weakly or not at all. In rev-vdW-DF2, 7 differences between them of over 0.2 eV (0.61 on average) were 25% off, and 100% had the right sign. So rev-vdW-DF2 missed our pass mark (0.2 eV and 25%, with differences under 50% off and 85% right in sign). Trends between faces are barely tested. No measured case had a halogen, a precursor or a large ligand, or was on Mo or a compound.", "That check is of clean faces. Among spectators only two values were checked, water's binding among O on Ru and CO's barrier to burning among O on Rh (with 0.44 of a layer, against the measured 0.5), and the mean absolute error was 0.18 eV (20% of the mean size) in rev-vdW-DF2, 0.33 (37%) in r²SCAN+rVV10, 0.18 (21%) in optB88-vdW and 0.27 (30%) in RPBE. These are too few for a pass.", "A lower arrangement may exist. A fragment that is no step's reactant has seldom had such a start.", "Of 161 random states and tops on covered faces, a search twice as long from another seed found one lower by over 0.1 eV for 29 (18%), by 1.12 eV at most, and only a higher one for 25. It found one for 1 of the 2 that had none.", "In 14 random cases with no spin in the narrower cells, VASP's r²SCAN+rVV10 gave the saddles' heights over their two ends within 0.008 eV of this program's on average (1.0% of their mean size), and 0.04 eV at worst."], "search": "The learned potential PET-MAD relaxed 56 starts, and then 32 changes to the lowest. The starts brought the free molecule down onto the layer or into a hole in it, or took its poses from the clean face, so a lower form may lie behind a barrier. Some were set aside, as one of the slab's atoms left its site (2 starts). Another learned potential relaxed the lowest again. DFT relaxed 5 of the proposed structures.", "reaction": "SiH4(g) → SiH4*", "its_energy_eV": {"covered": {"rev-vdW-DF2": -0.24, "r²SCAN+rVV10": -0.25, "optB88-vdW": -0.32, "RPBE": 0.17, "range": "0.49 eV, 200% of their mean size (0.08 eV without RPBE)", "signs": "differ, but only by RPBE's"}, "clean": {"rev-vdW-DF2": -0.23, "r²SCAN+rVV10": -0.23, "optB88-vdW": -0.28, "RPBE": 0.1}}, "rise_from_the_clean_face_eV": {"rev-vdW-DF2": -0.01, "r²SCAN+rVV10": -0.02, "optB88-vdW": -0.05, "RPBE": 0.07, "range": "0.12 eV, of values near zero (0.04 eV without RPBE)", "signs": "differ, but only by RPBE's"}, "in_rev-vdW-DF2": {"bonded": "it lies clear of the slab", "bonded_on_the_clean_face": "no bond to the slab", "bonds_to_the_slab_Å": "none, and the nearest contact is 3.18 Å", "own_bonds_Å": {"Si1–H2": 1.49, "Si1–H3": 1.49, "Si1–H4": 1.49, "Si1–H5": 1.49}, "bader_charge_e": -0.0, "bader_charges_e": {"Si1": 2.62, "H2": -0.66, "H3": -0.65, "H4": -0.65, "H5": -0.66}, "work_function_eV": {"the_layer_alone": 3.69, "with_it": 3.72}, "wavenumbers_cm-1": "40 54 54 102 139 179 877 881 883 943 946 2143 2167 2174 2178", "to_the_nearest_spectators_Å": ["Si1–H(l) 3.12", "Si1–H(l) 3.35", "H3–H(l) 3.51"], "structure_Å": "Si1 0.00 0.00 4.41; H2 0.47 -1.18 5.20; H3 -1.48 0.12 4.53; H4 0.37 -0.18 2.98; H5 0.64 1.24 4.94; H(l) -1.16 1.85 2.19; H(l) 1.46 -2.54 2.79; H(l) -4.66 -0.64 3.25"}, "run_times": ["a search for a fragment's layers with the learned potential PET-MAD (165 atoms): 5,395 s on 16 vCPUs (AMD EPYC).", "anneals by molecular dynamics, and relaxations with a learned potential, and not DFT (129 atoms): 86 s on one shared H100.", "relaxations with a learned potential, and not DFT, 2 runs (129 to 134 atoms): 1 s each on one shared H100.", "rev-vdW-DF2 relaxation of a slab in our DFT code, 9 runs (129 to 134 atoms): 134 to 802 s each on 16 vCPUs (AMD EPYC, Intel Xeon).", "rev-vdW-DF2 single point on a slab in our DFT code, with a search for lower electronic states, 4 runs (129 to 134 atoms): 40 to 398 s each on 16 vCPUs (AMD EPYC, Intel Xeon).", "a search for a fragment's poses with the learned potential PET-MAD (89 atoms): 140 s on 16 vCPUs (AMD EPYC).", "a search for a fragment's poses among spectators with the learned potential PET-MAD (134 atoms): 490 s on 16 vCPUs (AMD EPYC).", "r²SCAN+rVV10 single point on a slab in our DFT code, with a search for lower electronic states, 2 runs (129 to 134 atoms): 128 to 135 s each on 16 vCPUs (AMD EPYC).", "optB88-vdW single point on a slab in our DFT code, with a search for lower electronic states, 2 runs (129 to 134 atoms): 41 to 52 s each on 16 vCPUs (AMD EPYC).", "RPBE single point on a slab in our DFT code, with a search for lower electronic states, 2 runs (129 to 134 atoms): 35 to 48 s each on 16 vCPUs (AMD EPYC).", "rev-vdW-DF2 force constants of an adsorbate by finite differences in our DFT code (134 atoms): 618 s on 16 vCPUs (Intel Xeon)."]}